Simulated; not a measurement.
{"formula": "InGaO3", "space_group": "P6_3/mmc", "property": "band gap's change with temperature", "method": {"name": "the non-adiabatic theory of Allen, Heine and Cardona, with r²SCAN's electrons and harmonic phonons from displaced atoms in a supercell, and a learned potential's thermal expansion", "program": "VASP 6.6.1, with our DFT code for the Born charges, the electronic permittivity and the expansion's effect on the gap; UPET 0.3.1 for the learned potentials; phonopy 4.13.0 to test the phonons; and our own scripts for the force constants, the longest polar waves, Fröhlich's estimate and the expansion", "known_error": "In our tests on tetrahedral group IV, III–V and II–VI semiconductors, 12 slopes near 300 K were typically 12% off measurement, mostly too gentle, and 15 zero-point shifts 40% off (most against the values in Miglio et al., arXiv:2011.12765), mostly too large in size, but other crystals may err far more: in LiH the method missed nearly all of the gap's measured fall from 0 to 300 K."}, "notes": ["Each shift, and each change of the cell, is from the static crystal, whose atoms are at rest. A band edge's shift is positive upward in energy. The edges' wave vectors are the ground state's, and a real or warm crystal may order its valleys otherwise. Excitons, spin–orbit coupling and the phonons' anharmonicity are left out.", "The thermal expansion is by the quasi-harmonic approximation to first order, in the learned potential PET-OMAD, on a structure that the potential relaxed and DFT didn't. Its strains are put on the cell that is given, and DFT gives their effect on the gap.", "Such potentials' expansions are typically 10 to 20% off measurement, and sometimes far more, and they often err on which axis expands more.", "The phonons were calculated in one supercell, of 90 atoms and with one wave vector for its electrons, and interpolated to a mesh of 24×24×6, with a correction for longer polar waves.", "A broadening of the levels by 20 meV leaves the polar phonons' part of the slope unsure by about 20%, and usually too steep.", "Fröhlich's binding, αħω, is what the field of the polar phonons alone would give a carrier at its band edge, and is only for comparison. Its mass is the square of the mean of √m over directions and over the edge's bands, a polar phonon's energy from the edge.", "A band edge's k is in the reciprocal vectors of the cell that is given.", "The gap at 300 K is the ground state's gap plus the shift, so it has that gap's error.", "The remaining notes are on the crystal's structure and ground state.", "The gap of an oxide of Zn, Cd, In or tetravalent Sn in r²SCAN is often half the real one."], "structure": {"cell": {"a": 3.321, "c": 12.045}, "sites": [["In", "2a", 0, 0, 0], ["Ga", "2c", "1/3", "2/3", 0.25], ["O", "2b", 0, 0, 0.25], ["O", "4f", "1/3", "2/3", 0.0875]], "relaxed_in": "r²SCAN", "starting_structure": "a measured one from the Crystallography Open Database"}, "values": {"slope_at_300_K_meV_per_K": -0.79, "zero_point_shift_meV": -436, "shift_at_300_K_meV": -557, "change_from_0_to_300_K_meV": -121, "band_gap_at_300_K_in_r²SCAN_eV": 1.66, "by_vibrations_at_a_fixed_lattice": {"slope_at_300_K_meV_per_K": -0.65, "zero_point_shift_meV": -378, "shift_at_300_K_meV": -479}, "by_thermal_expansion": {"slope_at_300_K_meV_per_K": -0.14, "zero_point_shift_meV": -59, "shift_at_300_K_meV": -78}, "valence_edge_at_a_fixed_lattice": {"at": "a point near k = (0.25, 0, 0)", "slope_at_300_K_meV_per_K": 0.47, "zero_point_shift_meV": 267, "shift_at_300_K_meV": 339}, "conduction_edge_at_a_fixed_lattice": {"at": "Γ", "slope_at_300_K_meV_per_K": -0.19, "zero_point_shift_meV": -111, "shift_at_300_K_meV": -140}, "frohlich_coupling": {"hole": 3.3, "electron": 1.0}, "frohlich_binding_meV": {"hole": 238, "electron": 73}, "frohlich_mass_m_e": {"hole": 2.5, "electron": 0.23}, "mean_electronic_permittivity": 4.1, "mean_static_permittivity": 11.3, "mean_polar_phonon_meV": 71, "mean_phonon_meV": 45, "rms_displacement_along_one_axis_pm": {"O": {"0 K": 5.2, "300 K": 7.1}, "Ga": {"0 K": 3.5, "300 K": 5.9}, "In": {"0 K": 3.3, "300 K": 6.6}}, "volume_change_in_a_learned_potential_percent": {"0 K": 0.73, "300 K": 0.97}, "axes_change_at_300_K_in_a_learned_potential_percent": {"a": 0.39, "c": 0.18}}, "measured": ["Measured on GaInO3 (β-Ga2O3 type, C2/m): band gap 3.3 eV (approximate)."], "ground_state": {"method": "r²SCAN", "program": "our DFT code", "energy_above_hull_meV_per_atom": 0, "band_gap_eV": 2.22, "magnetic_order": "none"}, "notes_on_the_results": {"notes": ["A second learned potential, PET-MAD, gives its own expansion, likewise of a structure that it relaxed, which moves the gap by −57 meV at 0 K and −77 meV at 300 K, with a slope of −0.136 meV/K.", "Halving that mesh moves the shifts at 0 and 300 K by 25 and 23 meV, and the slope by 0.02 meV/K.", "In VASP's runs for the vibrations, the gap between the wave vectors of the ground state's edges is 2.22 eV before any shift."]}, "run_times": {"this_property": ["Our DFT code, r²SCAN single point, 8 runs (10 atoms): from 6 s (192 k-points) to 12 s (363 k-points) on 4 vCPUs (AMD EPYC), summing to 77 s.", "Our DFT code, r²SCAN DFPT permittivity and Born charges with their ground state (10 atoms, 192 k-points, 192-point k-mesh for the density and further k-points of its own for the field's response): 15 s on 16 vCPUs (AMD EPYC).", "The learned potential PET-OMAD, relaxation, and quasi-harmonic phonons in supercells (10-atom unit cell): 46 s on 4 vCPUs (Intel Xeon).", "Our DFT code, r²SCAN single point with band energies, 9 runs (10 atoms, 98 k-points): from 3 s (bands at 1 k-point) to 13 s (bands at 46 k-points) on 4 vCPUs (AMD EPYC), summing to 90 s.", "The learned potential PET-MAD, relaxation, and quasi-harmonic phonons in supercells (10-atom unit cell): 64 s on 4 vCPUs (Intel Xeon)."]}}